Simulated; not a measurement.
{"formula": "Zr2GaAl5", "space_group": "Pbam", "property": "optical response and colour of a metal", "method": {"name": "r²SCAN", "program": "dft", "known_error": "In our tests on 21 metals, its reflectance near 633 nm missed the measured one by 4 percentage points in the median, but by 19 to 28 in copper, TiN and AuAl₂, and in an earlier test by 38 in VN."}, "notes": ["The spectrum is that of independent particles, without local fields or spin–orbit coupling. The free electrons' damping isn't calculated, but taken as 0.1 eV. The transitions between bands are smeared by 0.1 eV, and their lifetimes, which would smooth peaks and dips, are left out.", "A reflectance is a flat surface's at normal incidence, and the colour is that of its mirror reflection in daylight. They and ε are means over polarisations. The film is free-standing and has that mean ε, and the sunlight is AM1.5G. The sphere is far smaller than the wavelength, and a value for a range is a mean over photon energy. The dip is the lowest clear local minimum from 390 to 750 nm, and its place is only rough.", "The lowest plasmon is taken as the first energy at which ε₁ rises through zero with an ε₂ under 2, or under 5 if that zero is sharp. The strongest peak of energy loss can lie far higher. Over 8 eV ε₁ often grazes zero, so the plasmon can be many eV wide, and another zero could have counted. Its energy hasn't been tested against measurement."], "values": {"unscreened_plasma_energy_of_free_electrons_eV": 6.34, "least_unscreened_plasma_energy_over_polarisations_eV": 6.1, "polarisation_of_plasmon_and_onset": "none, as they are those of the mean ε", "lowest_plasmon_eV": 16.18, "interband_onset_eV": null, "reflectance_percent": {"450 nm": 49, "550 nm": 44, "633 nm": 46, "650 nm": 48}, "permittivity_at_633_nm": {"ε1": -0.48, "ε2": 12}, "dip_in_reflectance": {"wavelength_nm": 560, "reflectance_percent": 44}, "interband_ε2": {"0.5 eV": 49, "0.75 eV": 34, "1 eV": 21, "1.25 eV": 17, "1.5 eV": 13, "2 eV": 12, "3 eV": 17, "5 eV": 15}, "plasmonic_quality_−ε1/ε2_at_633_nm": 0.04, "colour_CIELAB": {"L*": 73, "a*": 2, "b*": -4, "C*": 5}, "sunlight_absorbed_by_an_opaque_piece_percent": 37, "daylight_through_a_10_nm_film_percent": 32, "width_of_hyperbolic_range_eV": 0.0, "absorption_of_a_small_sphere_in_water_um2_per_um3": {"400 to 700 nm": 15, "700 to 1350 nm": 6.1}, "mean_interband_ε2_from_800_to_2500_nm": 26}, "structure": {"cell": {"a": 5.766, "b": 11.54, "c": 4.084}, "sites": [["Zr", "4g", 0.2473, 0.1242, 0], ["Ga", "2b", 0, 0, 0.5], ["Al", "2d", 0, 0.5, 0.5], ["Al", "4g", 0.2469, 0.3737, 0], ["Al", "4h", 0.0009, 0.7494, 0.5]], "relaxed_in": "r²SCAN", "starting_structure": "a calculated one from the Alexandria database"}, "ground_state": {"method": "r²SCAN", "program": "dft", "energy_above_hull_meV_per_atom": 37, "magnetic_order": "none"}, "notes_on_the_results": {"notes": ["The free electrons' plasma energy is 6.34 eV (6.5 along a, 6.4 along b and 6.1 along c). The mean ε₁ first rises through zero at 1.99 eV, but with an ε₂ of 12 that is too damped to count as a plasmon. The lowest zero that is sharp, or has little loss, is the plasmon at 16.18 eV.", "Up to 8 eV, the mean ε₂ of the transitions between bands has a local peak of 17 at 3.1 eV. It is already over 1 at 0.3 eV, the lowest energy that is looked at, so no onset is given. A clear window, in which it stays under 1 just above the plasmon, is looked for only where the plasmon lies under 5 eV.", "At 633 nm, depending on the polarisation, it reflects 46% along a, 45% along b and 48% along c, a contrast of 2 points by the unrounded values.", "Between 0.5 and 5 eV, a small sphere of it in water absorbs with its most prominent peak at 1.84 eV, where its cross-section for each volume is 17 μm² per μm³ and ε is −2.9 + 11i. By 5 eV that cross-section has risen further, to 36. The sphere's plasmon needs ε₁ near −3.5 and a small ε₂.", "From 1.98 eV to 2.03 eV, ε₁ is negative for one polarisation and positive for another. But to count as hyperbolic it has to be larger in size than ε₂ in both, and no such range is 0.05 eV wide. Within that stretch it comes nearest at 1.99 eV, where ε is 0.12 + 12i along a, 0.33 + 12i along b and −0.44 + 13i along c."]}, "run_times": {"this_property": ["r²SCAN single point with independent-particle optics (16 atoms, 216 k-points, 155 bands, k·p interpolation between the k-points): 6.4 min on 4 vCPUs (AMD EPYC)."]}}